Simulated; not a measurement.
{"material": "amorphous Si₀.₅Sn₀.₅O₁.₇₁N₀.₁₉ on GaN", "family": "amorphous insulators on GaN and silicon carbide", "design": {"channel": "GaN", "host": "Sn", "guest": "Si", "share": 0.5, "nitrogen": 0.1}, "what": "one cell of amorphous Si₀.₅Sn₀.₅O₁.₇₁N₀.₁₉", "formula": "Sn20N8O68Si20", "method": "Quenched from the melt with the learned potential PET-MAD, which also gave the vibrations, and relaxed with its cell in r²SCAN (our DFT code). The gap with vibrations is from one snapshot, so its difference from the gap at rest is noisy. A gap is at Γ. It passes over one filled level for every 20 anions, and up to as many empty ones that are spread over fewer than ten atoms. The optical permittivity is from r²SCAN in VASP.", "check_against_measurements": {"summary": "Barriers for holes were compared with 18 photoemission values from three groups, mostly of simple oxides on GaN. A change of insulator within one group's values was 0.63 eV off, against 1.03 eV for predicting no change, but among the metal oxides alone it was hardly better than predicting no change. Barriers for electrons failed the same check (1.6 eV off, no better than no change), and oxynitrides, the interface's own dipole and the other properties are unchecked.", "properties": {"barrier for holes": {"bar": "missed, with an error in a change of 0.63 eV, where 0.5 was allowed and predicting no change gives 1.03", "least_change_taken_as_resolved": "0.65 eV"}}, "failed": {"barrier for electrons": "an error in a change of 1.63 eV, against a bar of 0.50 and 1.60 for predicting no change"}}, "known_limit": "Against 12 measured cases on GaN and SiC, ten of this method's conduction edges were within about 0.8 eV, as often high as low. MgO's was about 3 eV too low, and that of an oxide of Al and Ti 1.5 eV too high. So a change in the barrier for electrons between insulators was no better than predicting none.", "caveats": ["By our own rule, a cell is partly crystallised if its cations' strongest Bragg peak is over half a perfect crystal's. Glassy ones have 0.15 to 0.4 of it, and some lie between.", "The hybrid's gaps of these glasses can miss those of real films by about 2 eV either way. Silica's is 9.9 eV against a measured 8.9 (Afanas'ev and Stesmans, 2000), and MgO's barriers on GaN are 2.3 eV for holes and 0.1 for electrons, against a measured 1.2 and 2.8 (Supardan and colleagues, 2019)."], "quench_ps": 15.0, "partly_crystallised": false, "density_g_cm3": 3.949, "optical_permittivity_zz": 3.045, "gap_ev": {"r2scan": 2.256, "hse06": 3.22, "dielectric_dependent_pbe0": 4.684, "dielectric_dependent_pbe0_with_vibrations": 4.488}, "cations": {"Si": {"anions_around": 4.0, "median_bond_angstrom": 1.622}, "Sn": {"anions_around": 4.8, "median_bond_angstrom": 2.035}}, "largest_force_left_ev_angstrom": 0.045, "structure_from_learned_potential": {"lattice_angstrom": [[12.091, 0.0, 0.0], [0.0, 12.091, 0.0], [0.0, 0.0, 12.091]], "sites_fractional": [["N", 0.3374, 0.7467, 0.4602], ["O", 0.7289, 0.1597, 0.7541], ["O", 0.116, 0.3032, 0.5444], ["O", 0.5669, 0.2007, 0.3092], ["Sn", 0.5107, 0.4692, 0.6417], ["Si", 0.9569, 0.7042, 0.9308], ["Si", 0.0981, 0.3182, 0.4108], ["Sn", 0.8581, 0.4236, 0.2873], ["O", 0.2987, 0.9068, 0.2959], ["O", 0.0507, 0.6784, 0.84], ["O", 0.1946, 0.7169, 0.6446], ["Sn", 0.2828, 0.5943, 0.011], ["O", 0.5461, 0.9907, 0.3552], ["O", 0.3209, 0.2844, 0.1264], ["Si", 0.1051, 0.2722, 0.6752], ["Sn", 0.0964, 0.7124, 0.1602], ["Si", 0.9346, 0.4134, 0.7967], ["O", 0.7543, 0.1303, 0.2097], ["O", 0.3541, 0.5077, 0.6328], ["Si", 0.9901, 0.9285, 0.0385], ["O", 0.4358, 0.4087, 0.8212], ["Si", 0.8603, 0.1181, 0.1264], ["O", 0.8432, 0.64, 0.9039], ["Si", 0.5496, 0.4466, 0.8828], ["O", 0.0507, 0.8663, 0.1408], ["O", 0.6481, 0.3101, 0.1388], ["Si", 0.2949, 0.0126, 0.2144], ["O", 0.251, 0.4389, 0.9397], ["O", 0.1108, 0.3379, 0.0939], ["O", 0.0768, 0.908, 0.7583], ["O", 0.4409, 0.1332, 0.4767], ["O", 0.4254, 0.0474, 0.715], ["O", 0.8311, 0.7509, 0.2115], ["Si", 0.0607, 0.1024, 0.2747], ["O", 0.2808, 0.6264, 0.8429], ["O", 0.1588, 0.8315, 0.4493], ["N", 0.8054, 0.5672, 0.3594], ["O", 0.1181, 0.1426, 0.708], ["O", 0.883, 0.9921, 0.0887], ["Sn", 0.2426, 0.4073, 0.2009], ["Sn", 0.9114, 0.9148, 0.4322], ["Sn", 0.4805, 0.6717, 0.4362], ["O", 0.4172, 0.6979, 0.0342], ["Sn", 0.3621, 0.8533, 0.991], ["N", 0.8629, 0.5063, 0.7037], ["O", 0.155, 0.542, 0.1218], ["O", 0.6372, 0.8308, 0.2499], ["N", 0.8636, 0.4293, 0.1165], ["Sn", 0.6201, 0.825, 0.6454], ["O", 0.8979, 0.7908, 0.7158], ["Sn", 0.727, 0.5609, 0.507], ["Si", 0.6786, 0.237, 0.2483], ["Sn", 0.5095, 0.5966, 0.1337], ["O", 0.5135, 0.8857, 0.9409], ["O", 0.0707, 0.0125, 0.9717], ["O", 0.1718, 0.066, 0.2086], ["O", 0.9111, 0.7557, 0.4167], ["O", 0.1947, 0.3428, 0.7456], ["Sn", 0.7071, 0.316, 0.7369], ["Si", 0.2542, 0.7975, 0.3552], ["O", 0.5419, 0.5086, 0.9969], ["Sn", 0.2316, 0.279, 0.9918], ["O", 0.9859, 0.3824, 0.3789], ["Sn", 0.7922, 0.6713, 0.7551], ["O", 0.0027, 0.9995, 0.3348], ["O", 0.8262, 0.3628, 0.8592], ["O", 0.8804, 0.0049, 0.7701], ["O", 0.099, 0.1941, 0.3631], ["Sn", 0.7573, 0.3318, 0.0193], ["O", 0.6292, 0.3358, 0.8998], ["N", 0.2881, 0.899, 0.8351], ["O", 0.5675, 0.3138, 0.6442], ["Sn", 0.2861, 0.4713, 0.7763], ["Si", 0.4818, 0.1078, 0.3545], ["O", 0.3812, 0.1001, 0.2661], ["O", 0.9966, 0.6231, 0.2612], ["Si", 0.6358, 0.8956, 0.3672], ["O", 0.2199, 0.7086, 0.2639], ["N", 0.7061, 0.6848, 0.6164], ["O", 0.4645, 0.8267, 0.6924], ["O", 0.587, 0.8085, 0.4658], ["Si", 0.644, 0.8681, 0.9238], ["Si", 0.7088, 0.7643, 0.1571], ["Sn", 0.0116, 0.4699, 0.0531], ["Si", 0.8853, 0.6767, 0.3126], ["Si", 0.243, 0.7999, 0.5529], ["Si", 0.7476, 0.03, 0.7677], ["O", 0.9842, 0.3191, 0.7168], ["O", 0.6678, 0.7828, 0.8169], ["O", 0.9627, 0.9517, 0.5775], ["O", 0.2092, 0.7474, 0.0173], ["Si", 0.3758, 0.926, 0.7128], ["O", 0.4712, 0.649, 0.2801], ["O", 0.8375, 0.1915, 0.0171], ["Sn", 0.1556, 0.0391, 0.8345], ["O", 0.6104, 0.5107, 0.7762], ["N", 0.5588, 0.5329, 0.4932], ["O", 0.9434, 0.834, 0.9541], ["O", 0.6636, 0.64, 0.1395], ["O", 0.994, 0.6416, 0.0444], ["Si", 0.9496, 0.9111, 0.7037], ["O", 0.2552, 0.1525, 0.9015], ["O", 0.9716, 0.1593, 0.1913], ["O", 0.7496, 0.3136, 0.3337], ["O", 0.3301, 0.9735, 0.0913], ["Sn", 0.1791, 0.7645, 0.7991], ["O", 0.7536, 0.9414, 0.4074], ["O", 0.7033, 0.8266, 0.0379], ["Sn", 0.4014, 0.1925, 0.6252], ["O", 0.0188, 0.4564, 0.8888], ["O", 0.2827, 0.913, 0.6154], ["O", 0.696, 0.9853, 0.8836], ["O", 0.6924, 0.9677, 0.6603], ["O", 0.362, 0.5115, 0.1384], ["O", 0.2031, 0.3875, 0.3553], ["N", 0.8008, 0.4493, 0.6359]]}, "structure_after_r2scan": {"lattice_angstrom": [[12.304, 0.089, 0.026], [0.089, 11.966, 0.241], [0.026, 0.241, 11.818]], "sites_fractional": [["N", 0.3337, 0.7419, 0.4629], ["O", 0.732, 0.1678, 0.7477], ["O", 0.1216, 0.3059, 0.5469], ["O", 0.5642, 0.2053, 0.3045], ["Sn", 0.5037, 0.4674, 0.6334], ["Si", 0.9531, 0.7034, 0.9349], ["Si", 0.0999, 0.3129, 0.4119], ["Sn", 0.8566, 0.4188, 0.2923], ["O", 0.2981, 0.9059, 0.2959], ["O", 0.0472, 0.6767, 0.8438], ["O", 0.1911, 0.7179, 0.6531], ["Sn", 0.2869, 0.5931, 0.0126], ["O", 0.5562, 0.9892, 0.316], ["O", 0.3289, 0.2828, 0.1215], ["Si", 0.1069, 0.2743, 0.6803], ["Sn", 0.0969, 0.7046, 0.1619], ["Si", 0.9338, 0.4182, 0.7921], ["O", 0.7562, 0.1324, 0.2167], ["O", 0.3496, 0.5082, 0.6263], ["Si", 0.9878, 0.9268, 0.0449], ["O", 0.4306, 0.3971, 0.8228], ["Si", 0.8606, 0.1182, 0.1317], ["O", 0.8397, 0.6447, 0.9105], ["Si", 0.5384, 0.4503, 0.8799], ["O", 0.0531, 0.8616, 0.147], ["O", 0.6555, 0.3207, 0.1393], ["Si", 0.2938, 0.0166, 0.2145], ["O", 0.2507, 0.4389, 0.9431], ["O", 0.1165, 0.3284, 0.0958], ["O", 0.0742, 0.9081, 0.7636], ["O", 0.4626, 0.1036, 0.4769], ["O", 0.4082, 0.056, 0.7126], ["O", 0.838, 0.7332, 0.1984], ["Si", 0.0607, 0.1018, 0.2766], ["O", 0.2862, 0.6258, 0.8412], ["O", 0.1562, 0.8247, 0.4468], ["N", 0.8086, 0.5629, 0.3639], ["O", 0.1172, 0.1417, 0.7112], ["O", 0.8837, 0.9899, 0.1003], ["Sn", 0.247, 0.3994, 0.1996], ["Sn", 0.9067, 0.9146, 0.4328], ["Sn", 0.4813, 0.6842, 0.4348], ["O", 0.4113, 0.7044, 0.037], ["Sn", 0.3657, 0.8617, 0.9889], ["N", 0.8659, 0.5142, 0.7023], ["O", 0.1571, 0.5355, 0.1237], ["O", 0.6552, 0.8114, 0.2604], ["N", 0.8714, 0.4217, 0.1197], ["Sn", 0.62, 0.8309, 0.6483], ["O", 0.8987, 0.7925, 0.7192], ["Sn", 0.7271, 0.5624, 0.513], ["Si", 0.6798, 0.2398, 0.2511], ["Sn", 0.5065, 0.5985, 0.1358], ["O", 0.515, 0.893, 0.9427], ["O", 0.0645, 0.015, 0.9751], ["O", 0.1723, 0.0721, 0.2084], ["O", 0.9003, 0.7557, 0.4157], ["O", 0.1976, 0.3383, 0.7537], ["Sn", 0.7082, 0.3265, 0.7324], ["Si", 0.2522, 0.7928, 0.3533], ["O", 0.5153, 0.5139, 0.9926], ["Sn", 0.2351, 0.2744, 0.9892], ["O", 0.9911, 0.3786, 0.3728], ["Sn", 0.7972, 0.6679, 0.7516], ["O", 0.0038, 0.993, 0.3321], ["O", 0.8303, 0.3583, 0.8575], ["O", 0.8785, 0.0077, 0.7687], ["O", 0.0964, 0.1858, 0.3723], ["Sn", 0.7641, 0.3375, 0.0167], ["O", 0.6327, 0.351, 0.8989], ["N", 0.2857, 0.8997, 0.8339], ["O", 0.5676, 0.314, 0.6405], ["Sn", 0.2866, 0.4703, 0.7753], ["Si", 0.4879, 0.1013, 0.3442], ["O", 0.3782, 0.1023, 0.2681], ["O", 0.0045, 0.6211, 0.2756], ["Si", 0.6409, 0.8961, 0.3617], ["O", 0.2241, 0.706, 0.2594], ["N", 0.7123, 0.6976, 0.6099], ["O", 0.4646, 0.8362, 0.6912], ["O", 0.5789, 0.8227, 0.4671], ["Si", 0.643, 0.8701, 0.923], ["Si", 0.7137, 0.75, 0.156], ["Sn", 0.0164, 0.4628, 0.054], ["Si", 0.8883, 0.6711, 0.3142], ["Si", 0.2396, 0.7975, 0.5544], ["Si", 0.7482, 0.0359, 0.7639], ["O", 0.9888, 0.3222, 0.7178], ["O", 0.6651, 0.7843, 0.8177], ["O", 0.9636, 0.955, 0.5754], ["O", 0.2039, 0.7441, 0.009], ["Si", 0.37, 0.9301, 0.7077], ["O", 0.4704, 0.6736, 0.2736], ["O", 0.8351, 0.1904, 0.0171], ["Sn", 0.1552, 0.036, 0.8384], ["O", 0.5851, 0.525, 0.7697], ["N", 0.5611, 0.5432, 0.4894], ["O", 0.943, 0.834, 0.9605], ["O", 0.6616, 0.628, 0.1385], ["O", 0.993, 0.6352, 0.0504], ["Si", 0.9496, 0.9133, 0.7064], ["O", 0.2555, 0.1434, 0.9072], ["O", 0.9702, 0.1623, 0.1935], ["O", 0.7468, 0.3107, 0.3425], ["O", 0.3295, 0.9803, 0.0888], ["Sn", 0.1763, 0.7629, 0.8108], ["O", 0.7516, 0.9471, 0.4083], ["O", 0.7007, 0.8233, 0.0391], ["Sn", 0.4075, 0.194, 0.6044], ["O", 0.0171, 0.4545, 0.888], ["O", 0.2796, 0.9132, 0.6093], ["O", 0.6955, 0.9887, 0.8826], ["O", 0.6919, 0.9748, 0.6572], ["O", 0.3615, 0.5144, 0.1516], ["O", 0.2071, 0.3763, 0.3559], ["N", 0.7967, 0.4467, 0.6317]]}, "run_times": ["r²SCAN and HSE06 on the channel's crystal in our DFT code (4 atoms): 11 s on 16 vCPUs (Intel Xeon).", "melt, quench and vibrations of the glass with PET-MAD, 6 runs (116 atoms): 1,373 to 2,577 s each on 4 vCPUs (AMD EPYC, Intel Xeon).", "r²SCAN relaxation of the glass in our DFT code, 6 runs (116 atoms): 417 to 807 s each on 16 vCPUs (AMD EPYC, Intel Xeon).", "levels of the glass in our DFT code, once with HSE06 and twice with dielectric-dependent PBE0, 6 runs (116 atoms): 296 to 894 s each on 16 vCPUs (AMD EPYC, Intel Xeon).", "melt and quench of the insulator on the channel with PET-MAD, 10 runs (293 atoms): 794 to 1,781 s each on 16 vCPUs (AMD EPYC, Intel Xeon).", "r²SCAN relaxation of the stack in our DFT code, 10 runs (383 atoms): 383 to 1,593 s each on 16 vCPUs (AMD EPYC, Intel Xeon)."]}